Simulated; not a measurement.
{"formula": "Cu2GaAlS4", "space_group": "I-4", "property": "relaxed structure and formation energy", "method": {"name": "r²SCAN", "program": "dft", "known_error": "On compounds other than oxides and halides in our tests, it missed measured formation enthalpies by 0.06 eV per atom and volumes by 1.6% on average. Its competing phases and elements may have used any of our builds. Put on one zero, their energies agreed within 0.13 meV per atom in nine of ten, but about one magnetic run in fifty ended in another state."}, "notes": ["A learned potential took the relaxation's first steps, and DFT finished it. No distortion of lower symmetry was looked for, except any that an order of spins or orbitals brings, so the crystal may be unstable against one.", "The hull is built from a list of measured and predicted phases of these elements, in the same method. Most of those were relaxed by a learned potential and then loosely by DFT, which in a few left the potential's cell as it was.", "In our tests the cohesive energies of 22 transition metals missed by 0.4 eV per atom on average, and a compound carries its elements' errors in proportion.", "A label such as Cu1 counts that element's sites, in the structure's order.", "Our list of phases has no other structure of this formula, so none was compared.", "The relaxed crystal is itself among the listed phases, one from the Materials Project.", "r²SCAN puts Cu's and Ag's filled d levels too high, so such a compound's gap is typically 0.6 to 1.1 eV too narrow, and can close."], "values": {"formation_energy_eV_per_atom": -0.84, "energy_above_hull_meV_per_atom": 1, "cohesive_energy_eV_per_atom": 4.09, "band_gap_eV": 1.71, "gap_is_direct": true, "least_direct_gap_eV": 1.71, "density_g_per_cm3": 3.96, "volume_Å3_per_atom": 18.47, "magnetic_order": "none", "dimensions_of_bonding": 3, "is_polar": false, "nearest_neighbours_Å": {"Al–S": 2.27, "Ga–S": 2.29, "Cu–S": 2.3}, "neighbours": {"Cu1": "4 S at 2.30 Å [CuS₄ tetrahedron]", "Cu2": "4 S at 2.30 Å [CuS₄ tetrahedron]", "Ga": "4 S at 2.29 Å [GaS₄ tetrahedron]", "Al": "4 S at 2.27 Å [AlS₄ tetrahedron]", "S": "1 Al at 2.27 Å, 1 Ga at 2.29 Å and 2 Cu at 2.30 Å"}, "shortest_distances_of_other_pairs_Å": {"Cu–Cu": 3.73, "Cu–Ga": 3.73, "Cu–Al": 3.73, "Ga–Al": 3.73}, "lowest_mixture_of_other_formulas": [{"formula": "CuAlS2", "space_group": "I-42d", "share_of_atoms": 0.5, "formation_energy_eV_per_atom": -0.971, "structure_is_from": "the Materials Project"}, {"formula": "CuGaS2", "space_group": "I-42d", "share_of_atoms": 0.5, "formation_energy_eV_per_atom": -0.712, "structure_is_from": "the Materials Project"}], "energy_above_that_mixture_meV_per_atom": 1}, "structure": {"cell": {"a": 5.308, "c": 10.49}, "sites": [["Cu", "2a", 0, 0, 0], ["Cu", "2c", 0, 0.5, 0.25], ["Ga", "2b", 0, 0, 0.5], ["Al", "2d", 0, 0.5, 0.75], ["S", "8g", 0.2466, 0.2521, 0.626]], "relaxed_in": "r²SCAN", "before_relaxation": {"source": "a calculated one from the Materials Project", "space_group": "I-4", "cell": {"a": 5.361, "c": 10.541}, "sites": [["Cu", "2a", 0, 0, 0], ["Cu", "2c", 0, 0.5, 0.25], ["Ga", "2b", 0, 0, 0.5], ["Al", "2d", 0, 0.5, 0.75], ["S", "8g", 0.2469, 0.2528, 0.6264]]}}, "notes_on_the_results": {"notes": ["Through its 4 S, each Cu shares corners with 4 Cu (Cu–S–Cu 108°), 4 Ga and 4 Al. Through its 4 S, Ga shares corners with 8 Cu and 4 Al. Through its 4 S, Al shares corners with 8 Cu and 4 Ga.", "The formation energy is relative to fcc Cu, α-Ga, fcc Al and orthorhombic S₈.", "No moments survive from a start with parallel spins.", "The band gap is direct, at Γ."]}, "run_times": {"relaxation_and_ground_state": ["r²SCAN single point, 2 runs (8 atoms): 7 s (75 k-points, spin-polarised) and 11 s (245 k-points) on 4 vCPUs (Intel Xeon 6975P-C).", "r²SCAN relaxation (8 atoms, 75 k-points, 6 steps): 20 s on 4 vCPUs (AMD EPYC 7R43).", "r²SCAN single point with band energies, 2 runs (8 atoms, 75 k-points): 7 s (bands at 3 k-points) and 11 s (bands at 80 k-points) on 4 vCPUs (Intel Xeon 6975P-C).", "Together these used 3.7 vCPU-minutes."]}}